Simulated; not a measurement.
{"formula": "KI", "space_group": "Fm-3m", "property": "a first look at the phonon spectrum and its stability", "method": {"name": "harmonic phonons in a learned potential, starting from the crystal as relaxed in r²SCAN+rVV10", "program": "the learned potential PET-OMAD", "settings": {"potential": "PET-OMAD"}, "run_in": "PET-OMAD", "by_quantity": ["standard entropy: PET-OMAD, harmonic, on a structure that the potential relaxed and DFT didn't, at 298 K", "heat capacity: PET-OMAD, harmonic, at constant volume, on a structure that the potential relaxed and DFT didn't, at 298 K", "highest phonon at Γ without LO–TO splitting: PET-OMAD, harmonic, on a structure that the potential relaxed and DFT didn't"], "in_general": "The potential, and not DFT, relaxes the crystal. Force constants come from moving each atom in a supercell. A potential has no electric fields or spins, so the LO–TO splitting is missing. In PET-MAD, 14 of 217 non-magnetic crystals known at room temperature have imaginary modes, and nine in ten of the stable ones' entropies lie within 8% of measured ones (CRC Handbook; Robie and Hemingway, 1995). The potential gives the forces, and no DFT is run. Our own scripts relax the crystal, and find the force constants and frequencies at the calculated wavevectors. phonopy interpolates, and the scripts sum over its modes."}, "notes": ["Dispersion: every mode's frequency in cm⁻¹ along three lines from Γ, in the reciprocal axes of the conventional cell, up to the wave that doubles the primitive cell. A point with * is interpolated."], "structure": {"cell": {"a": 7.006}, "sites": [["K", "4a", 0, 0, 0], ["I", "4b", 0.5, 0.5, 0.5]], "relaxed_in": "r²SCAN+rVV10", "starting_structure": "a measured one from the Crystallography Open Database"}, "values": {"has_no_imaginary_phonon_by_a_learned_potential": true, "lowest_optical_phonon_at_Γ_(negative_if_imaginary)_by_a_learned_potential_in_cm⁻¹": 93, "highest_phonon_at_Γ_without_the_LO_shift_by_a_learned_potential_in_cm⁻¹": 93, "lowest_phonon_among_the_waves_that_double_the_cell_(negative_if_imaginary)_by_a_learned_potential_in_cm⁻¹": 27, "most_imaginary_phonon_(negative_or_0_if_there_is_none)_by_a_learned_potential_in_cm⁻¹": 0, "top_of_the_phonon_spectrum_by_a_learned_potential_in_cm⁻¹": 127, "mean_phonon_frequency_by_a_learned_potential_in_cm⁻¹": 70, "ratio_of_the_lowest_phonon_gap's_upper_edge_to_its_lower_(1_if_there_is_no_gap)_by_a_learned_potential": 1.33, "zero-point_energy_by_a_learned_potential_in_meV_per_atom": 13.0, "vibrational_entropy_at_298_K_by_a_learned_potential_in_J/(K·mol_of_atoms)": 54.9, "harmonic_heat_capacity_at_298_K_by_a_learned_potential_in_J/(K·mol_of_atoms)": 24.7}, "notes_on_the_results": {"notes": ["Harmonic phonons in the learned potential PET-OMAD, which learned PBEsol, from moving each atom in a supercell at least 24 Å across. The potential itself relaxed the crystal, to 42.98 Å³ per atom, and every value here is for that structure, which DFT didn't relax. The potential has no electric fields, so a polar insulator's LO–TO splitting is missing, and the top of its spectrum may be too low.", "Stability: no mode is imaginary at the wavevectors that were calculated, and the interpolation finds none between them, though it can miss a weak instability to a uniform strain.", "At Γ the optical modes are at 93 (×3) cm⁻¹. The whole spectrum's top is 127 cm⁻¹.", "On the zone's boundary, where a wave doubles the cell, the lowest mode at each point is 27 cm⁻¹ at X and 48 cm⁻¹ at L. The softest has 79% of its kinetic energy on I and 21% on K, and moves the atoms mostly across the wavevector.", "Branches, with each element's share of their kinetic energy: 3 from 0 to 63 cm⁻¹ (88% I, 12% K); 3 from 84 to 127 cm⁻¹ (88% K, 12% I). The gap between them is 21 cm⁻¹ wide, and the frequency of its upper edge is 1.33 times that of its lower edge.", "The mean frequency is 70 cm⁻¹. By element it is 91 for K and 49 for I. At 298 K the root-mean-square displacement along one axis is 0.202 Å for K and 0.196 Å for I.", "The zero-point energy is 13.0 meV per atom, and the vibrational free energy, with it, is −92 meV per atom at 298 K, −294 at 600 K and −622 at 1000 K. At 298 K the entropy is 54.9 and the heat capacity at constant volume 24.7 J/(K·mol of atoms), which is 99% of 3R. These leave out anharmonicity, thermal expansion and any part of the electrons or spins.", "Along (ζ, 0, 0), ζ = 0: 0 (×3), 93 (×3); ζ = 1/4*: 14 (×2), 32, 95 (×2), 111; ζ = 1/2: 20 (×2), 56, 95 (×2), 109; ζ = 3/4*: 25 (×2), 56, 96 (×2), 101; ζ = 1: 27 (×2), 48, 96 (×2), 101.", "Along (ζ, ζ, 0), ζ = 0: as above; ζ = 1/4: 16, 31, 38, 89, 94, 123; ζ = 1/2: 31, 48, 59, 84, 97, 112; ζ = 3/4: 38, 43, 48, 92, 100, 101; ζ = 1: 27 (×2), 48, 96 (×2), 101.", "Along (ζ, ζ, ζ), ζ = 0: as above; ζ = 1/8*: 18 (×2), 23, 93 (×2), 113; ζ = 1/4*: 32 (×2), 41, 90 (×2), 127; ζ = 3/8*: 44 (×2), 58, 86 (×2), 123; ζ = 1/2: 48 (×2), 63, 84 (×2), 122."]}, "run_times": {"this_calculation": ["The learned potential PET-OMAD, relaxation, and finite-displacement phonons in a supercell (256 atoms, 12 displacements): 18 s on 4 vCPUs (AMD EPYC).", "phonopy, phonon spectrum and thermal properties from given force constants (2 atoms): 1 s on 4 vCPUs (AMD EPYC).", "phonopy, phonon dispersion from given force constants (2 atoms): 1 s on 4 vCPUs (AMD EPYC).", "Together these used 80 vCPU-seconds."]}}